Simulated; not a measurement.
{"series": "Responses to fields and strains: Hf0.5Zr0.5O2 with n Ce on cation sites, in a cell of 32 formula units, as a (111) film at +2% strain", "what_changes": "the number n", "about": "These values are gathered from the members' own records, and the series may have further members that aren't given here. A pair of members is compared in the methods that have both. The methods disagree on it if two put it in opposite orders, each by more than any stated margin, and it's otherwise too close to tell if one is within that margin. Signs are counted likewise. A percentage is null where the mean size is within the margin. Agreement between methods doesn't show that they're right.", "quantities": [{"quantity": "the polar phase's static permittivity normal to the film", "methods_and_checks": ["DFT, for one domain at 0 K, from structures that the learned potential PET-MAD proposed. Each functional has its own relaxations. Against measurements, the static permittivity of stress-free cells in r²SCAN+rVV10 had errors of −31 to +145% (8 values) in HfO2 and its alloys and −11 to +27% (6 values) in ZrO2 and its alloys."], "members": [{"member": "n = 0 (Hf16Zr16O64)", "r²SCAN+rVV10": 23.8, "r²SCAN": 24.7, "PBEsol": 25.2, "LDA": 23.6}, {"member": "n = 2 (Hf15Zr15Ce2O64)", "r²SCAN+rVV10": 25.3, "r²SCAN": 26.4, "PBEsol": 26.8, "LDA": 25.1}, {"member": "n = 4 (Hf14Zr14Ce4O64)", "r²SCAN+rVV10": 26.6, "r²SCAN": 27.7, "PBEsol": 28.1, "LDA": 26.4}], "agreement": {"margin": 0.3, "all methods": {"on_each_member's_sign": {"agree": 3, "disagree": 0}, "on_each_pair's_order": {"agree": 3, "disagree": 0}}, "r²SCAN against r²SCAN+rVV10": {"on_each_member's_sign": {"agree": 3, "disagree": 0}, "on_each_pair's_order": {"agree": 3, "disagree": 0}, "mean_difference": 1.03, "mean_absolute_difference_as_percent_of_the_mean_size": 4.1, "mean_absolute_difference_in_changes_between_members_as_percent_of_their_mean_size": 7.1}, "PBEsol against r²SCAN+rVV10": {"on_each_member's_sign": {"agree": 3, "disagree": 0}, "on_each_pair's_order": {"agree": 3, "disagree": 0}, "mean_difference": 1.47, "mean_absolute_difference_as_percent_of_the_mean_size": 5.8, "mean_absolute_difference_in_changes_between_members_as_percent_of_their_mean_size": 3.6}, "LDA against r²SCAN+rVV10": {"on_each_member's_sign": {"agree": 3, "disagree": 0}, "on_each_pair's_order": {"agree": 3, "disagree": 0}, "mean_difference": -0.2, "mean_absolute_difference_as_percent_of_the_mean_size": 0.8, "mean_absolute_difference_in_changes_between_members_as_percent_of_their_mean_size": 0.0}}}, {"quantity": "the polar phase's e33, in C/m²", "methods_and_checks": ["DFT, for one domain at 0 K, from structures that the learned potential PET-MAD proposed. Each functional has its own relaxations. Signs are for an axis along the polarisation, as counted from the fluorite structure. This quantity wasn't checked against measurements in HfO2 or ZrO2."], "members": [{"member": "n = 0 (Hf16Zr16O64)", "r²SCAN+rVV10": -1.49, "r²SCAN": -1.49, "PBEsol": -1.42, "LDA": -1.47}, {"member": "n = 2 (Hf15Zr15Ce2O64)", "r²SCAN+rVV10": -1.53, "r²SCAN": -1.52, "PBEsol": -1.44, "LDA": -1.49}, {"member": "n = 4 (Hf14Zr14Ce4O64)", "r²SCAN+rVV10": -1.53, "r²SCAN": -1.54, "PBEsol": -1.4, "LDA": -1.4}], "agreement": {"margin": 0.015, "all methods": {"on_each_member's_sign": {"agree": 3, "disagree": 0}, "on_each_pair's_order": {"agree": 1, "disagree": 2}}, "r²SCAN against r²SCAN+rVV10": {"on_each_member's_sign": {"agree": 3, "disagree": 0}, "on_each_pair's_order": {"agree": 2, "disagree": 0, "too_close_to_tell": 1}, "mean_difference": 0.0, "mean_absolute_difference_as_percent_of_the_mean_size": 0.4, "mean_absolute_difference_in_changes_between_members_as_percent_of_their_mean_size": 50.0}, "PBEsol against r²SCAN+rVV10": {"on_each_member's_sign": {"agree": 3, "disagree": 0}, "on_each_pair's_order": {"agree": 1, "disagree": 1, "too_close_to_tell": 1}, "mean_difference": 0.0967, "mean_absolute_difference_as_percent_of_the_mean_size": 6.4, "mean_absolute_difference_in_changes_between_members_as_percent_of_their_mean_size": 150.0}, "LDA against r²SCAN+rVV10": {"on_each_member's_sign": {"agree": 3, "disagree": 0}, "on_each_pair's_order": {"agree": 1, "disagree": 1, "too_close_to_tell": 1}, "mean_difference": 0.0633, "mean_absolute_difference_as_percent_of_the_mean_size": 4.2, "mean_absolute_difference_in_changes_between_members_as_percent_of_their_mean_size": 275.0}}}, {"quantity": "the polar phase's d33 with its plane clamped, in pm/V", "methods_and_checks": ["DFT, for one domain at 0 K, from structures that the learned potential PET-MAD proposed. Each functional has its own relaxations. Signs are for an axis along the polarisation, as counted from the fluorite structure. This quantity wasn't checked against measurements in HfO2 or ZrO2."], "members": [{"member": "n = 0 (Hf16Zr16O64)", "r²SCAN+rVV10": -1.32, "r²SCAN": -1.55, "PBEsol": -1.1, "LDA": -0.76}, {"member": "n = 2 (Hf15Zr15Ce2O64)", "r²SCAN+rVV10": -1.71, "r²SCAN": -2.0, "PBEsol": -1.4, "LDA": -0.97}, {"member": "n = 4 (Hf14Zr14Ce4O64)", "r²SCAN+rVV10": -1.43, "r²SCAN": -1.86, "PBEsol": -0.99, "LDA": -0.42}], "agreement": {"margin": 0.05, "all methods": {"on_each_member's_sign": {"agree": 3, "disagree": 0}, "on_each_pair's_order": {"agree": 2, "disagree": 1}}, "r²SCAN against r²SCAN+rVV10": {"on_each_member's_sign": {"agree": 3, "disagree": 0}, "on_each_pair's_order": {"agree": 3, "disagree": 0}, "mean_difference": -0.317, "mean_absolute_difference_as_percent_of_the_mean_size": 21.3, "mean_absolute_difference_in_changes_between_members_as_percent_of_their_mean_size": 51.3}, "PBEsol against r²SCAN+rVV10": {"on_each_member's_sign": {"agree": 3, "disagree": 0}, "on_each_pair's_order": {"agree": 2, "disagree": 1}, "mean_difference": 0.323, "mean_absolute_difference_as_percent_of_the_mean_size": 21.7, "mean_absolute_difference_in_changes_between_members_as_percent_of_their_mean_size": 56.4}, "LDA against r²SCAN+rVV10": {"on_each_member's_sign": {"agree": 3, "disagree": 0}, "on_each_pair's_order": {"agree": 2, "disagree": 1}, "mean_difference": 0.77, "mean_absolute_difference_as_percent_of_the_mean_size": 51.8, "mean_absolute_difference_in_changes_between_members_as_percent_of_their_mean_size": 115.4}}}, {"quantity": "the monoclinic phase's static permittivity normal to the film, with its long axis (when stress-free) at about 55° to the film's normal, its twofold axis at about 55° to the film's normal and the normal within its obtuse angle", "methods_and_checks": ["DFT, for one domain at 0 K, from structures that the learned potential PET-MAD proposed. Each functional has its own relaxations. Against measurements, the static permittivity of stress-free cells in r²SCAN+rVV10 had errors of −31 to +145% (8 values) in HfO2 and its alloys and −11 to +27% (6 values) in ZrO2 and its alloys."], "members": [{"member": "n = 0 (Hf16Zr16O64)", "r²SCAN+rVV10": 20.5, "r²SCAN": 20.9, "PBEsol": 21.3, "LDA": 20.2}, {"member": "n = 2 (Hf15Zr15Ce2O64)", "r²SCAN+rVV10": 21.7, "r²SCAN": 22.1, "PBEsol": 22.5, "LDA": 21.3}, {"member": "n = 4 (Hf14Zr14Ce4O64)", "r²SCAN+rVV10": 22.9, "r²SCAN": 23.3, "PBEsol": 23.7, "LDA": 22.5}], "agreement": {"margin": 0.2, "all methods": {"on_each_member's_sign": {"agree": 3, "disagree": 0}, "on_each_pair's_order": {"agree": 3, "disagree": 0}}, "r²SCAN against r²SCAN+rVV10": {"on_each_member's_sign": {"agree": 3, "disagree": 0}, "on_each_pair's_order": {"agree": 3, "disagree": 0}, "mean_difference": 0.4, "mean_absolute_difference_as_percent_of_the_mean_size": 1.8, "mean_absolute_difference_in_changes_between_members_as_percent_of_their_mean_size": 0.0}, "PBEsol against r²SCAN+rVV10": {"on_each_member's_sign": {"agree": 3, "disagree": 0}, "on_each_pair's_order": {"agree": 3, "disagree": 0}, "mean_difference": 0.8, "mean_absolute_difference_as_percent_of_the_mean_size": 3.7, "mean_absolute_difference_in_changes_between_members_as_percent_of_their_mean_size": 0.0}, "LDA against r²SCAN+rVV10": {"on_each_member's_sign": {"agree": 3, "disagree": 0}, "on_each_pair's_order": {"agree": 3, "disagree": 0}, "mean_difference": -0.367, "mean_absolute_difference_as_percent_of_the_mean_size": 1.7, "mean_absolute_difference_in_changes_between_members_as_percent_of_their_mean_size": 4.2}}}, {"quantity": "the tetragonal phase's static permittivity normal to the film, with its fourfold axis at about 55° to the film's normal", "methods_and_checks": ["DFT, for one domain at 0 K, from structures that the learned potential PET-MAD proposed. Each functional has its own relaxations. Against measurements, the static permittivity of stress-free cells in r²SCAN+rVV10 had errors of −31 to +145% (8 values) in HfO2 and its alloys and −11 to +27% (6 values) in ZrO2 and its alloys."], "members": [{"member": "n = 2 (Hf15Zr15Ce2O64)", "note": "In every method the tetragonal cell has distorted with the cell's own period, and only 10 to 23% of the Hf and Zr that could have eight bonds keep them. That can halve its permittivity.", "r²SCAN+rVV10": 26.1, "r²SCAN": 27.2, "PBEsol": 27.7, "LDA": 26.2}, {"member": "n = 4 (Hf14Zr14Ce4O64)", "note": "In every method the tetragonal cell has distorted with the cell's own period, and only 25 to 39% of the Hf and Zr that could have eight bonds keep them. That can halve its permittivity.", "r²SCAN+rVV10": 29.8, "r²SCAN": 31.4, "PBEsol": 31.8, "LDA": 28.8}], "agreement": {"margin": 0.3, "all methods": {"on_each_member's_sign": {"agree": 2, "disagree": 0}, "on_each_pair's_order": {"agree": 1, "disagree": 0}}, "r²SCAN against r²SCAN+rVV10": {"on_each_member's_sign": {"agree": 2, "disagree": 0}, "on_each_pair's_order": {"agree": 1, "disagree": 0}, "mean_difference": 1.35, "mean_absolute_difference_as_percent_of_the_mean_size": 4.8, "mean_absolute_difference_in_changes_between_members_as_percent_of_their_mean_size": 13.5}, "PBEsol against r²SCAN+rVV10": {"on_each_member's_sign": {"agree": 2, "disagree": 0}, "on_each_pair's_order": {"agree": 1, "disagree": 0}, "mean_difference": 1.8, "mean_absolute_difference_as_percent_of_the_mean_size": 6.4, "mean_absolute_difference_in_changes_between_members_as_percent_of_their_mean_size": 10.8}, "LDA against r²SCAN+rVV10": {"on_each_member's_sign": {"agree": 2, "disagree": 0}, "on_each_pair's_order": {"agree": 1, "disagree": 0}, "mean_difference": -0.45, "mean_absolute_difference_as_percent_of_the_mean_size": 2.0, "mean_absolute_difference_in_changes_between_members_as_percent_of_their_mean_size": 29.7}}}]}